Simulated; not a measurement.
{"formula": "Ba6N3HBr2", "space_group": "P-3m1", "property": "refractive index and optical absorption", "method": {"name": "r²SCAN+rVV10 by independent particles, moved to HSE06's gap, without excitons, local fields, phonons or spin–orbit coupling", "program": "dft", "known_error": "In our tests on 54 crystals with direct gaps over 1.2 eV, it missed the refractive index measured below the gap by 3% on average, while Abbe numbers were about a quarter too high, and absorption near the edge was often only half the measured."}, "notes": ["The onsets share the error of HSE06's gap. In our tests on 150 semiconductors to which it gave 1 to 4 eV, HSE06 missed the measured gap by 0.3 eV on average, and was up to about 1 eV too narrow in ionic ones.", "Coordinates of k are in the reciprocal axes of the conventional cell.", "The remaining notes are on the crystal's structure and ground state.", "The gap in r²SCAN+rVV10 is typically 20 to 30% too narrow, by our tests."], "caution": "Some of these results are doubtful; see the notes after them.", "structure": {"cell": {"a": 4.07, "c": 22.581}, "sites": [["Ba", "2c", 0, 0, 0.2859], ["Ba", "2d", "1/3", "2/3", 0.0652], ["Ba", "2d", "1/3", "2/3", 0.5835], ["N", "1a", 0, 0, 0], ["N", "2d", "1/3", "2/3", 0.3507], ["H", "1b", 0, 0, 0.5], ["Br", "2d", "1/3", "2/3", 0.8245]], "relaxed_in": "r²SCAN+rVV10", "starting_structure": "a calculated one, made by putting other elements into a structure from the Materials Project or the Crystallography Open Database and relaxing it with the learned potential PET-OMat"}, "values": {"refractive_index_at_long_wavelengths": 2.27, "electronic_permittivity": 5.15, "refractive_index_at_589_nm": 2.5, "refractive_index_at_589_nm_by_polarisation": {"across c": 2.49, "along c": 2.52}, "birefringence_at_long_wavelengths": 0.001, "birefringence_at_589_nm": 0.022, "abbe_number": null, "onset_of_direct_absorption_at_1_per_μm_eV": 2.32, "onset_above_band_gap_eV": 0.38, "onset_of_direct_absorption_at_10_per_μm_eV": 2.86, "direct_absorption_at_589_nm_per_μm": 0.17, "efficiency_of_an_ideal_solar_cell_0.5_μm_thick_by_direct_absorption_percent": 14.4}, "ground_state": {"method": "r²SCAN+rVV10", "program": "dft", "energy_above_hull_meV_per_atom": 9, "magnetic_order": "none"}, "notes_on_the_results": {"notes": ["Every transition is moved up by 0.69 eV, which makes the least direct gap 1.97 eV, as in HSE06. The band gap in HSE06 is 1.94 eV, and without phonons nothing is absorbed between the two.", "The transition across r²SCAN+rVV10's least direct gap, at a point near k = (0.47, 0, 0.21), is forbidden or nearly so: its Kane energy 2|p|²/m is under 0.01 eV. No transition at that point up to 3.0 eV higher has a mean Kane energy of 1 eV.", "Direct absorption that is under 1 per μm, but can still matter in a thick piece, begins at the least direct gap of 1.97 eV.", "The polarisations' onsets lie close together: their spread, from where one reaches 1 per μm to where all do, is 0.07 eV.", "Up to 9 eV, the mean ε₂, smoothed by 0.1 eV, has peaks of 4.6 at 3.3 eV, 5.7 at 4.8 eV and 4.9 at 7.5 eV.", "Light of 589 nm lies above the direct gap, so the index there is the real part of a complex one, which we haven't tested and which can change fast with the wavelength. The mean index rises by 0.2517 from 656 to 486 nm, for an Abbe number of 6.0, which doesn't count, since the crystal absorbs at or near those wavelengths.", "Sunlight (AM1.5G) offers 16.0 mA/cm² above the band gap of 1.94 eV, of which a film 500 nm thick on a mirror, with no reflection at its front, absorbs 9.6. With only the radiative loss of a perfect absorber with that gap, a film's efficiency would be 14.4%."]}, "run_times": {"this_property": ["HSE06 single point with band energies (12 atoms, 98 k-points, bands at 5 k-points): 21 s on 16 vCPUs (AMD EPYC).", "r²SCAN+rVV10 single point with independent-particle optics (12 atoms, 98 k-points, 134 bands, k·p interpolation between the k-points): 74 s on 4 vCPUs (Intel Xeon).", "r²SCAN+rVV10 single point with independent-particle optics (12 atoms, 98 k-points, 1 k-point for the optics, 49 empty bands): 50 s on 4 vCPUs (Intel Xeon).", "Together these used 14 vCPU-minutes."]}}